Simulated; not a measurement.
{"series": "Selective deposition: Ru(acac)₃ [tris(acetylacetonato)ruthenium] on a layer of BuSH [butanethiol] on each surface", "what_changes": "the surface", "about": "These values are gathered from the members' own records, and the series may have further members that aren't given here. A pair of members is compared in the methods that have both. The methods disagree on it if two put it in opposite orders, each by more than any stated margin, and it's otherwise too close to tell if one is within that margin. Signs are counted likewise. A percentage is null where the mean size is within the margin. Agreement between methods doesn't show that they're right.", "quantities": [{"quantity": "the whole precursor's adsorption energy on the full layer, in eV", "methods_and_checks": ["Plane-wave PAW DFT on slabs in the DFT code. Learned potentials proposed the structures, r²SCAN+rVV10 converged them, and any other method is a single point on those. Energies have no zero-point terms. Each member has the fastest of its searched reactions, by transition-state theory at 250 °C and 10 Pa, so the sort can change along the series. A product can fall back until its by-product leaves, or until a further step uses it up, which is assumed to take a second. An H atom that splits off an arriving molecule on a metal is assumed not to return. The layer is one packing in a small periodic cell, on an ideal slab, and a missing molecule repeats in every cell. A real layer has a range of gaps, and boundaries and dirt, and can spread aside to make room. A co-reactant can also change it, as by hydrolysing a silane's remaining ligands. So these numbers don't say whether a real film grows. No barrier in a layer has been checked against a measurement. Forty cases on layers were searched again, from another seed and with twice the effort. In r²SCAN+rVV10, 76 bound states moved by 0.06 eV on average (5% of the binding), and three were lower by 0.2 to 0.9 eV. 126 reactions' tops moved by 0.15 eV (13% of their mean distance from the gas's level): 12 were lower by 0.2 to 1.3 eV, and 14 higher by 0.2 to 1.0. So the fastest rate at 250 °C moved over a hundredfold on 17 of 75 faces. Both searches share their potentials and their rules for sites, and can miss the same path. These are calculated steps on ideal slabs, and no forecast of whether or where a film grows, even where the methods agree. A rule that we built on such steps called 22 of 50 published cases of selective deposition rightly (44%), where always saying “no selectivity” gets 25."], "members": [{"member": "bare Ru(0001)", "r²SCAN+rVV10": -0.77, "rev-vdW-DF2": -0.7, "optB88-vdW": -1.03}]}, {"quantity": "the energy of the fastest reaction's top on the full layer, from the reactants, in eV", "methods_and_checks": ["Plane-wave PAW DFT on slabs in the DFT code. Learned potentials proposed the structures, r²SCAN+rVV10 converged them, and any other method is a single point on those. Energies have no zero-point terms. Each member has the fastest of its searched reactions, by transition-state theory at 250 °C and 10 Pa, so the sort can change along the series. A product can fall back until its by-product leaves, or until a further step uses it up, which is assumed to take a second. An H atom that splits off an arriving molecule on a metal is assumed not to return. The layer is one packing in a small periodic cell, on an ideal slab, and a missing molecule repeats in every cell. A real layer has a range of gaps, and boundaries and dirt, and can spread aside to make room. A co-reactant can also change it, as by hydrolysing a silane's remaining ligands. So these numbers don't say whether a real film grows. No barrier in a layer has been checked against a measurement. Forty cases on layers were searched again, from another seed and with twice the effort. In r²SCAN+rVV10, 76 bound states moved by 0.06 eV on average (5% of the binding), and three were lower by 0.2 to 0.9 eV. 126 reactions' tops moved by 0.15 eV (13% of their mean distance from the gas's level): 12 were lower by 0.2 to 1.3 eV, and 14 higher by 0.2 to 1.0. So the fastest rate at 250 °C moved over a hundredfold on 17 of 75 faces. Both searches share their potentials and their rules for sites, and can miss the same path. These are calculated steps on ideal slabs, and no forecast of whether or where a film grows, even where the methods agree. A rule that we built on such steps called 22 of 50 published cases of selective deposition rightly (44%), where always saying “no selectivity” gets 25."], "members": [{"member": "bare Ru(0001)", "note": "Ru(acac)₃ → C₁₅H₂₀O₆Ru* + H*, by C–H scission. Its top is a constrained structure, and no saddle.", "r²SCAN+rVV10": 3.6, "rev-vdW-DF2": 3.71, "optB88-vdW": 2.99}]}, {"quantity": "the whole precursor's adsorption energy on the layer with one molecule missing, in eV", "methods_and_checks": ["Plane-wave PAW DFT on slabs in the DFT code. Learned potentials proposed the structures, r²SCAN+rVV10 converged them, and any other method is a single point on those. Energies have no zero-point terms. Each member has the fastest of its searched reactions, by transition-state theory at 250 °C and 10 Pa, so the sort can change along the series. A product can fall back until its by-product leaves, or until a further step uses it up, which is assumed to take a second. An H atom that splits off an arriving molecule on a metal is assumed not to return. The layer is one packing in a small periodic cell, on an ideal slab, and a missing molecule repeats in every cell. A real layer has a range of gaps, and boundaries and dirt, and can spread aside to make room. A co-reactant can also change it, as by hydrolysing a silane's remaining ligands. So these numbers don't say whether a real film grows. No barrier in a layer has been checked against a measurement. Forty cases on layers were searched again, from another seed and with twice the effort. In r²SCAN+rVV10, 76 bound states moved by 0.06 eV on average (5% of the binding), and three were lower by 0.2 to 0.9 eV. 126 reactions' tops moved by 0.15 eV (13% of their mean distance from the gas's level): 12 were lower by 0.2 to 1.3 eV, and 14 higher by 0.2 to 1.0. So the fastest rate at 250 °C moved over a hundredfold on 17 of 75 faces. Both searches share their potentials and their rules for sites, and can miss the same path. These are calculated steps on ideal slabs, and no forecast of whether or where a film grows, even where the methods agree. A rule that we built on such steps called 22 of 50 published cases of selective deposition rightly (44%), where always saying “no selectivity” gets 25."], "members": [{"member": "bare Ru(0001)", "r²SCAN+rVV10": -0.91, "rev-vdW-DF2": -0.81, "optB88-vdW": -1.34}]}, {"quantity": "the energy of the fastest reaction's top on the layer with one molecule missing, from the reactants, in eV", "methods_and_checks": ["Plane-wave PAW DFT on slabs in the DFT code. Learned potentials proposed the structures, r²SCAN+rVV10 converged them, and any other method is a single point on those. Energies have no zero-point terms. Each member has the fastest of its searched reactions, by transition-state theory at 250 °C and 10 Pa, so the sort can change along the series. A product can fall back until its by-product leaves, or until a further step uses it up, which is assumed to take a second. An H atom that splits off an arriving molecule on a metal is assumed not to return. The layer is one packing in a small periodic cell, on an ideal slab, and a missing molecule repeats in every cell. A real layer has a range of gaps, and boundaries and dirt, and can spread aside to make room. A co-reactant can also change it, as by hydrolysing a silane's remaining ligands. So these numbers don't say whether a real film grows. No barrier in a layer has been checked against a measurement. Forty cases on layers were searched again, from another seed and with twice the effort. In r²SCAN+rVV10, 76 bound states moved by 0.06 eV on average (5% of the binding), and three were lower by 0.2 to 0.9 eV. 126 reactions' tops moved by 0.15 eV (13% of their mean distance from the gas's level): 12 were lower by 0.2 to 1.3 eV, and 14 higher by 0.2 to 1.0. So the fastest rate at 250 °C moved over a hundredfold on 17 of 75 faces. Both searches share their potentials and their rules for sites, and can miss the same path. These are calculated steps on ideal slabs, and no forecast of whether or where a film grows, even where the methods agree. A rule that we built on such steps called 22 of 50 published cases of selective deposition rightly (44%), where always saying “no selectivity” gets 25."], "members": [{"member": "bare Ru(0001)", "note": "Ru(acac)₃ → C₁₅H₂₀O₆Ru* + H*, by C–H scission. Its product has a RuC₁₅H₂₀O₆ with no bond to the face or the layer. Whether that would stay wasn't calculated.", "r²SCAN+rVV10": 0.86, "rev-vdW-DF2": 1.08, "optB88-vdW": 0.52}]}]}